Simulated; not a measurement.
{"formula": "C10H16N4O5", "space_group": "C2/c", "property": "refractive index and optical absorption", "method": {"name": "r²SCAN+rVV10 by independent particles, moved to HSE06's gap, without excitons, local fields, phonons or spin–orbit coupling", "program": "dft", "known_error": "In our tests on three crystals of molecules or rare-gas atoms the refractive index was 6 to 9% too high, partly because their relaxed cells are denser than the measured ones."}, "notes": ["Local fields, which are strong in a molecule or a molecular ion, would lower the index most along its bonds, and can halve the birefringence, though they hardly changed a carbonate's.", "The onsets rest on HSE06's gap, which is too narrow in such crystals, and leave out excitons, which lower a real edge and so take back much of that error, or reverse it. In our two tests, that gap lay 0.3 and 0.4 eV above the measured edge of absorption.", "Coordinates of k are in the reciprocal axes of the conventional cell.", "The remaining notes are on the crystal's structure and ground state.", "In a crystal of molecules, the gap in r²SCAN+rVV10 was typically 35 to 45% narrower than by G₀W₀ in our tests."], "values": {"refractive_index_at_long_wavelengths": 1.63, "electronic_permittivity": 2.66, "refractive_index_at_589_nm": 1.65, "refractive_index_at_589_nm_by_polarisation": {"at 31° from a": 1.54, "along b": 1.65, "at 20° from c": 1.76}, "birefringence_at_long_wavelengths": 0.197, "birefringence_at_589_nm": 0.211, "abbe_number": 40, "onset_of_direct_absorption_at_1_per_μm_eV": 5.05, "onset_above_band_gap_eV": 0.13, "onset_of_direct_absorption_at_10_per_μm_eV": 5.85, "direct_absorption_at_589_nm_per_μm": 0, "efficiency_of_an_ideal_solar_cell_0.5_μm_thick_by_direct_absorption_percent": 0.0}, "structure": {"cell": {"a": 8.981, "b": 13.484, "c": 10.41, "beta": 100.66}, "sites": [["C", "8f", 0.0973, 0.0823, 0.1186], ["C", "8f", 0.1329, 0.1773, 0.9098], ["C", "8f", 0.1621, 0.1034, 1.0006], ["C", "8f", 0.1889, 0.4172, 0.145], ["C", "8f", 0.2099, 0.2986, 0.5168], ["H", "8f", -0.0071, 0.1243, 0.1155], ["H", "8f", 0.0537, 0.238, 0.9017], ["H", "8f", 0.0601, 0.3815, 0.7036], ["H", "8f", 0.0717, 0.0034, 0.1254], ["H", "8f", 0.1077, 0.4486, 0.1978], ["H", "8f", 0.1762, 0.1033, 0.2073], ["H", "8f", 0.1863, 0.4792, 0.4915], ["H", "8f", 0.2282, 0.2059, 0.7386], ["O", "4e", 0, 0.5756, 0.25], ["O", "8f", 0.1831, 0.3046, 0.6314], ["O", "8f", 0.1794, 0.3625, 0.4291], ["N", "8f", 0.2269, 0.1628, 0.8212], ["N", "8f", 0.2258, 0.4541, 0.0363]], "relaxed_in": "r²SCAN+rVV10", "starting_structure": "a measured one from the Crystallography Open Database"}, "ground_state": {"method": "r²SCAN+rVV10", "program": "dft", "energy_above_hull_meV_per_atom": 143, "magnetic_order": "none"}, "notes_on_the_results": {"notes": ["Every transition is moved up by 1.00 eV, which makes the least direct gap 4.96 eV, as in HSE06. The band gap in HSE06 is 4.92 eV, and without phonons nothing is absorbed between the two.", "The transition across r²SCAN+rVV10's least direct gap, at the zone-boundary point k = (0.5, 0.5, −0.5), is forbidden or nearly so: its Kane energy 2|p|²/m is under 0.01 eV. The first transition at that point whose mean Kane energy is 1 eV or more lies 1.28 eV higher.", "Some polarisation reaches 1 per μm at 5.00 eV, and at 5.66 eV all of them do, a spread of 0.65 eV. The first polarisation lies nearly perpendicular to the ab plane and the last along b, 90° apart. In between, the strongest absorption falls back to 0.65 per μm, at 5.39 eV.", "Up to 12 eV, the mean ε₂, smoothed by 0.1 eV, has 6 peaks, of which the lowest in energy and the most prominent are 4.1 at 6.6 eV, 2.1 at 8.4 eV, 2.5 at 9.0 eV and 1.6 at 10.0 eV."]}, "run_times": {"this_property": ["HSE06 single point with band energies (70 atoms, 12 k-points, bands at 3 k-points): 54 s on 16 vCPUs (Intel Xeon).", "r²SCAN+rVV10 single point with independent-particle optics (70 atoms, 30 k-points, 264 bands, k·p interpolation between the k-points): 29 s on 16 vCPUs (AMD EPYC).", "r²SCAN+rVV10 single point with independent-particle optics (70 atoms, 30 k-points, 1 k-point for the optics, 102 empty bands): 21 s on 16 vCPUs (AMD EPYC).", "Together these used 28 vCPU-minutes."]}}